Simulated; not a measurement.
{"formula": "CsCdZnF6", "space_group": "Imma", "property": "phonon spectrum", "method": {"name": "harmonic phonons by finite displacements in r²SCAN", "program": "Our DFT code for the forces and phonopy 4.13 for the interpolation, with our own scripts for the force constants and sums", "known_error": "In our tests of r²SCAN, 11 of 136 crystals with a measured structure had an imaginary mode, and in 7 crystals whose lowest mode was at 20i to 73i cm⁻¹, VASP's lay within 9 cm⁻¹ of it."}, "notes": ["The force constants are from frozen waves at 5 distinct wavevectors, on a superlattice that is at least 15 Å across. The softest waves were calculated again with more k-points.", "The electrons are smeared by 0.15 eV, which weakens any anomaly that comes from the Fermi surface.", "The zone's boundary is listed only where a wave doubles the cell.", "The k-points can move a metal's low modes far: in our tests a denser mesh raised one by half in one metal, and made a large imaginary one real in another.", "The spectrum is that of this magnetic state, and weak moments that the real metal lacks could hide an instability.", "The dispersion's lines are in the reciprocal axes of the conventional cell, and run from Γ up to the wave that doubles the primitive cell. A point with * is interpolated, which is least sure for the lowest branches, and can make a real mode imaginary.", "A negative frequency is an imaginary one.", "Wavevectors q are in the reciprocal axes of the conventional cell.", "The remaining notes are on the crystal's structure and ground state.", "Without a U, r²SCAN can turn an insulating oxide or halide with moments into a metal.", "r²SCAN can give a metal moments that are too large, or that the real one lacks, and can choose the wrong order."], "caution": "Some of these results are doubtful; see the notes after them.", "structure": {"cell": {"a": 7.63, "b": 7.676, "c": 10.411}, "sites": [["Cs", "4e", 0, 0.25, 0.601], ["Cd", "4a", 0, 0, 0], ["Zn", "4c", 0.25, 0.25, 0.25], ["F", "4e", 0, 0.25, 0.2834], ["F", "4e", 0, 0.25, 0.9033], ["F", "16j", 0.2257, 0.0721, 0.1205]], "relaxed_in": "r²SCAN", "starting_structure": "a calculated one from the Alexandria database"}, "values": {"has_imaginary_modes": true, "most_imaginary_frequency_cm-1": -39, "most_imaginary_at": "q = (0, 0, 1)", "highest_frequency_cm-1": 529, "optical_frequencies_at_gamma_cm-1": [31, 32, 36, 37, 47, 47, 49, 68, 81, 86, 88, 93, 96, 96, 97, 105, 113, 116, 133, 147, 171, 176, 179, 181, 195, 196, 198, 200, 222, 230, 237, 238, 240, 250, 270, 274, 284, 288, 296, 297, 300, 317, 374, 402, 410, 428, 455, 457, 476, 481, 529], "frequencies_at_zone_boundary_cm-1": {"q = (0, 0, 1)": [-39, 18, 24, 30, 36, 44, 47, 47, 50, 50, 57, 67, 78, 85, 93, 100, 102, 102, 104, 129, 146, 146, 153, 155, 156, 161, 188, 196, 204, 216, 222, 226, 229, 246, 247, 254, 255, 261, 268, 271, 293, 311, 321, 321, 331, 365, 370, 412, 433, 435, 461, 467, 478, 528], "q = (1/2, 1/2, 0)": [-20, -20, 33, 33, 38, 38, 45, 45, 58, 58, 69, 69, 77, 77, 94, 94, 103, 103, 110, 110, 134, 134, 158, 158, 174, 174, 198, 198, 210, 210, 218, 218, 237, 237, 243, 243, 262, 262, 272, 272, 303, 303, 311, 311, 360, 360, 378, 378, 452, 452, 471, 471, 486, 486], "q = (0, 1/2, 1/2)": [-19, 22, 31, 36, 37, 41, 46, 46, 47, 57, 58, 71, 81, 83, 84, 89, 93, 99, 113, 124, 133, 146, 154, 159, 165, 171, 181, 194, 201, 212, 218, 228, 229, 235, 237, 245, 251, 256, 268, 268, 298, 299, 318, 331, 342, 358, 371, 404, 433, 449, 456, 472, 478, 528], "q = (1/2, 0, 1/2)": [22, 27, 29, 34, 35, 37, 42, 46, 46, 57, 61, 66, 69, 74, 91, 95, 99, 110, 116, 124, 129, 139, 151, 161, 162, 179, 192, 200, 203, 214, 218, 224, 230, 230, 237, 258, 263, 265, 272, 274, 286, 297, 313, 331, 335, 346, 371, 412, 446, 462, 471, 471, 482, 488]}, "dispersion_cm-1": {"(ζ, 0, 0)": {"ζ = 0": [0, 0, 0, 31, 32, 36, 37, 47, 47, 49, 68, 81, 86, 88, 93, 96, 96, 97, 105, 113, 116, 133, 147, 171, 176, 179, 181, 195, 196, 198, 200, 222, 230, 237, 238, 240, 250, 270, 274, 284, 288, 296, 297, 300, 317, 374, 402, 410, 428, 455, 457, 476, 481, 529], "ζ = 1/2*": [29, 32, 35, 37, 37, 42, 45, 47, 49, 52, 55, 67, 68, 70, 94, 95, 102, 104, 115, 124, 140, 145, 147, 149, 163, 189, 191, 191, 210, 213, 218, 219, 225, 227, 237, 261, 265, 268, 275, 275, 288, 304, 305, 309, 328, 370, 386, 411, 444, 449, 471, 478, 482, 487], "ζ = 1": [-39, 18, 24, 30, 36, 44, 47, 47, 50, 50, 57, 67, 78, 85, 93, 100, 102, 102, 104, 129, 146, 146, 153, 155, 156, 161, 188, 196, 204, 216, 222, 226, 229, 246, 247, 254, 255, 261, 268, 271, 293, 311, 321, 321, 331, 365, 370, 412, 433, 435, 461, 467, 478, 528]}, "(0, ζ, 0)": {"ζ = 0": [0, 0, 0, 31, 32, 36, 37, 47, 47, 49, 68, 81, 86, 88, 93, 96, 96, 97, 105, 113, 116, 133, 147, 171, 176, 179, 181, 195, 196, 198, 200, 222, 230, 237, 238, 240, 250, 270, 274, 284, 288, 296, 297, 300, 317, 374, 402, 410, 428, 455, 457, 476, 481, 529], "ζ = 1/2*": [20, 21, 31, 32, 37, 44, 45, 50, 53, 58, 62, 68, 71, 84, 86, 87, 91, 96, 123, 125, 136, 138, 145, 158, 164, 167, 192, 192, 201, 214, 218, 228, 239, 239, 240, 248, 259, 260, 264, 271, 297, 302, 315, 318, 334, 357, 373, 397, 429, 462, 463, 468, 473, 528], "ζ = 1": [-39, 18, 24, 30, 36, 44, 47, 47, 50, 50, 57, 67, 78, 85, 93, 100, 102, 102, 104, 129, 146, 146, 153, 155, 156, 161, 188, 196, 204, 216, 222, 226, 229, 246, 247, 254, 255, 261, 268, 271, 293, 311, 321, 321, 331, 365, 370, 412, 433, 435, 461, 467, 478, 528]}, "(0, 0, ζ)": {"ζ = 0": [0, 0, 0, 31, 32, 36, 37, 47, 47, 49, 68, 81, 86, 88, 93, 96, 96, 97, 105, 113, 116, 133, 147, 171, 176, 179, 181, 195, 196, 198, 200, 222, 230, 237, 238, 240, 250, 270, 274, 284, 288, 296, 297, 300, 317, 374, 402, 410, 428, 455, 457, 476, 481, 529], "ζ = 1/2*": [-24, 25, 27, 30, 35, 39, 44, 50, 52, 55, 61, 63, 76, 79, 91, 93, 100, 103, 104, 125, 140, 141, 146, 158, 161, 163, 191, 191, 203, 203, 220, 231, 234, 237, 241, 260, 261, 263, 272, 278, 291, 299, 300, 317, 319, 352, 380, 412, 428, 463, 467, 469, 470, 528], "ζ = 1": [-39, 18, 24, 30, 36, 44, 47, 47, 50, 50, 57, 67, 78, 85, 93, 100, 102, 102, 104, 129, 146, 146, 153, 155, 156, 161, 188, 196, 204, 216, 222, 226, 229, 246, 247, 254, 255, 261, 268, 271, 293, 311, 321, 321, 331, 365, 370, 412, 433, 435, 461, 467, 478, 528]}}, "density_of_states": {"bin_width_cm-1": 40, "percent_of_modes": [9, 15, 11, 8, 8, 11, 11, 7, 4, 3, 2, 8, 1, 1], "percent_imaginary": 1.0}, "mean_frequency_cm-1": null, "zero_point_energy_meV_per_atom": null, "vibrational_entropy_J_per_K_mol_atoms": null, "isochoric_heat_capacity_J_per_K_mol_atoms": null}, "ground_state": {"method": "r²SCAN", "program": "our DFT code", "energy_above_hull_meV_per_atom": 22, "magnetic_order": "ferromagnetic"}, "notes_on_the_results": {"notes": ["There are imaginary modes at 3 of the 5 wavevectors that were calculated. The lowest calculated mode is 39i cm⁻¹ at the zone-boundary point q = (0, 0, 1). It has 75% of its kinetic energy on F and 25% on Cd. F moves furthest. So in r²SCAN the crystal would distort at 0 K, but that functional can invent such a mode in a magnetic metal. In our test it gave a stable ferromagnet (hcp Co) a mode of about 250i cm⁻¹ in two codes, where PBEsol has a real one at 266 cm⁻¹.", "The sums over the modes don't count as values, since they need every mode to be real. With every imaginary mode, which is 1.0% of all, taken as a real one of the same size, the sums over the zone give a mean frequency of 203 cm⁻¹, a zero-point energy of 37.8 meV per atom, and at 298 K an entropy of 34.5 and a heat capacity of 22.4 J/(K·mol of atoms). The lowest gap in the spectrum runs from 412 to 428 cm⁻¹.", "It's calculated as a metal, without LO–TO splitting, so if the real crystal has a gap, the top of each band of modes may be too low.", "The forces are those of its calculated ferromagnetic order at 0 K."]}, "run_times": {"this_property": ["Our DFT code, r²SCAN single point, 121 runs (spin-polarised): from 16 s (18 atoms, 128 k-points) to 8.8 min (36 atoms, 192 k-points) on 16 vCPUs, summing to 5.5 h.", "phonopy, phonon spectrum and thermal properties from given force constants (18 atoms): 2 s on 4 vCPUs (AMD EPYC).", "phonopy, phonon density of states from given force constants (18 atoms): 2 s on 4 vCPUs (AMD EPYC).", "phonopy, phonon dispersion from given force constants (18 atoms): 2 s on 4 vCPUs (AMD EPYC).", "Together these used 89 vCPU-hours."]}}